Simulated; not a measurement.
{"formula": "Zn3BeTe4", "space_group": "P-43m", "property": "point defect", "of": {"defect": "Cr on Zn's site"}, "method": {"name": "HSE06 supercell at one k-point, with the atoms held where r²SCAN+rVV10 left them after a search in PBEsol, and corrected for its size", "program": "VASP 6.6.1, with our DFT code for the band gap and the permittivities, and pydefect 0.10.1 for the correction", "known_error": "Twelve levels of V to Ni in five semiconductors, none an oxide or halide, lay 0.2 eV too near the valence band on average and up to 0.75."}, "notes": ["Charges from +4 to −2 were calculated, in a supercell of 48 atoms whose images lie 10.3 Å apart. There, at one mean-value k-point, away from Γ, VASP relaxed 35 defect structures with PBEsol, and then, with r²SCAN+rVV10, the best at each charge that the defect held. A relaxation stops, often at its first step in the second functional, once it is predicted to gain under 4 meV more in the first or 8 meV in the second, and that gain is counted. One that runs out of steps may have up to 50 meV left. The size correction (after Kumagai and Oba) uses a static permittivity of 9.8.", "Where Cr has a partly filled d or f shell, its levels are less sure, since its structures and spins come from semilocal functionals, and a hybrid too can misplace such a shell.", "Only the nearest neighbours are listed, so longer bonds may be left out.", "The remaining notes are on the crystal's structure and ground state.", "The gap in r²SCAN+rVV10 is typically 20 to 30% too narrow, by our tests.", "With spin–orbit coupling a gap in r²SCAN+rVV10 is usually too narrow, so it needn't be nearer the real one than the gap without."], "caution": "Some of these results are doubtful; see the notes after them.", "values": {"host_band_gap_eV": 2.78, "stable_charges": [0, -1], "transition_levels": [{"charges": "0/-1", "above_valence_band_eV": 1.43, "below_conduction_band_eV": 1.35}]}, "structure": {"cell": {"a": 5.972}, "sites": [["Zn", "3c", 0, 0.5, 0.5], ["Be", "1a", 0, 0, 0], ["Te", "4e", 0.2393, 0.2393, 0.2393]], "relaxed_in": "r²SCAN+rVV10", "starting_structure": "a calculated one, made by putting other elements into a structure from the Materials Project or the Crystallography Open Database and relaxing it with the learned potential PET-OMat"}, "ground_state": {"method": "r²SCAN+rVV10", "program": "our DFT code", "energy_above_hull_meV_per_atom": 12, "magnetic_order": "none"}, "notes_on_the_results": {"notes": ["VASP then ran HSE06 on five of the defect's structures and on the perfect cell, with the atoms held. Those are the states that were stable in r²SCAN or might become so, with any other spin that lay lowest in PBEsol but that neither of the two could hold, and the hybrid hasn't tested any other charge. The valence-band top is the perfect cell's highest level, moved by r²SCAN's step from its k-point to the true top, and the gap of 2.8 eV is HSE06's by our DFT code. These values leave out spin–orbit coupling, which narrows the ground state's gap by 0.28 eV.", "As the Fermi level rises through the gap, the defect's charge goes from 0 to −1. (0/−1) lies 1.43 eV above the valence-band top and 1.35 eV below the conduction-band bottom. No positive state was found to be stable in the gap (though the crossing (+1/0) lies only 0.13 eV inside the valence band).", "Counting from the valence-band top, the study from r²SCAN+rVV10's energies, in the same gap, has (+1/0) at 0.19 eV; (0/−1) at 1.35 eV.", "At a charge of 0, with four unpaired electrons and 94% of the atoms' spin on one Cr, it has 4 Te at 2.69 Å, where Zn had 4 Te at 2.63 Å. At a charge of −1, with five unpaired electrons and 94% of the atoms' spin on one Cr, it has 4 Te at 2.70 Å, where Zn had 4 Te at 2.63 Å.", "In HSE06 some of the charge is in a band at a charge of +4, so that state is left out.", "HSE06 often makes so wide a gap too narrow, by a few tenths of an eV or, in the widest, by over 2 eV, so levels may lie further from one edge or both than is given, and one just inside the true gap may be missed."]}, "run_times": {"this_property": ["Our DFT code, r²SCAN single point, 2 runs (8 atoms): 6 s (54 k-points) and 8 s (256 k-points) on 4 vCPUs (AMD EPYC).", "Our DFT code, r²SCAN single point with band energies, 2 runs (8 atoms, 54 k-points): 5 s (bands at 4 k-points) and 8 s (bands at 19 k-points) on 4 vCPUs (AMD EPYC).", "Our DFT code, HSE06 single point (8 atoms, 54 k-points): 18 s on 16 vCPUs (AMD EPYC).", "Our DFT code, r²SCAN single point with band energies (8 atoms, 5×5×5 k-mesh, bands at 4 k-points): 9 s on 4 vCPUs (AMD EPYC).", "Our DFT code, r²SCAN DFPT Γ-point phonons, permittivity and Born charges with their ground state (8 atoms, 5×5×5 k-mesh, further k-points of its own for the field's response): 93 s on 4 vCPUs (Intel Xeon Platinum 8124M).", "pydefect, finite-size charge corrections, 40 runs: 2 to 3 s each on 4 vCPUs, summing to 83 s.", "Its runs, timed or not, include those on the perfect crystal, and the semilocal search for the defect's structures."]}}